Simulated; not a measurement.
{"formula": "TaAl14", "space_group": "P4_2/mnm", "property": "plasma frequency and Fermi velocity", "method": {"name": "r²SCAN", "program": "The DFT code and BoltzTraP2 26.3.1", "known_error": "In our tests on 28 metals, its plasma frequencies missed the measured ones by 13% in the median and were mostly too high, most of all in the magnets Fe and FeSn, at 1.7 and 2.6 times the measured."}, "notes": ["BoltzTraP2 interpolated the bands from 1980 irreducible k-points. The sums over the Fermi surface are at 300 K, without spin–orbit coupling. The plasma frequency is Drude's, unscreened. All electrons are taken to have one mean free path λ, which isn't calculated. Correlations that make electrons heavier are left out."], "values": {"plasma_frequency_eV": 4.66, "rms_fermi_velocity_1e5_m_per_s": 6.31, "resistivity_times_mean_free_path_1e-16_ohm_m2": 15.5, "lowest_plasma_frequency_eV": 4.08, "highest_plasma_frequency_eV": 5.64, "resistivity_times_mean_free_path_along_best_axis_1e-16_ohm_m2": 10.5, "resistivity_times_mean_free_path_along_worst_axis_1e-16_ohm_m2": 20.4}, "structure": {"cell": {"a": 9.685, "c": 5.224}, "sites": [["Ta", "2a", 0, 0, 0], ["Al", "4f", 0.4034, 0.4034, 0], ["Al", "8i", 0.0746, 0.7309, 0], ["Al", "8i", 0.1298, 0.4563, 0], ["Al", "8j", 0.1756, 0.1756, 0.2503]], "relaxed_in": "r²SCAN", "starting_structure": "a calculated one from the Open Quantum Materials Database"}, "ground_state": {"method": "r²SCAN", "program": "dft", "energy_above_hull_meV_per_atom": 106, "magnetic_order": "none"}, "notes_on_the_results": {"notes": ["The plasma frequency is 4.08 eV in the ab plane and 5.64 along c, with a root mean square of 4.66. On their own k-mesh, these sums have 0.34 states per eV and atom at the Fermi level.", "The resistivity times λ is 20.4 × 10⁻¹⁶ Ω m² in the ab plane and 10.5 along c, with a harmonic mean of 15.5."]}, "run_times": {"this_property": ["r²SCAN single point with band energies, 12 runs (30 atoms, 90 k-points): from 8 s (bands at 27 k-points) to 94 s (bands at 768 k-points) on 16 vCPUs, summing to 7.6 min.", "BoltzTraP2, band interpolation and Boltzmann transport, 6 runs (30 atoms): from 4 s (14 bands, 27 irreducible k-points) to 38 s (16 bands, 1,980 irreducible k-points) on 4 vCPUs (AMD EPYC), summing to 74 s.", "Together these used 2.1 vCPU-hours."]}}